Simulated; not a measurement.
{"formula": "La2RhIr3As4", "space_group": "P-4m2", "property": "Mössbauer parameters", "of": {"nucleus": "193Ir"}, "method": {"name": "r²SCAN", "program": "dft", "known_error": "These runs use the DFT code's usual PAW data, as the ground state did."}, "notes": ["The hyperfine field rests on the calculated magnetic order, leaves out its orbital and dipolar parts, which can be as large, and isn't given as a value. It has hardly been tested at this nucleus, and may be several times off.", "Spin–orbit coupling is left out, which can move the gradients at and beside Ir. In our tests it moved some heavy elements' by next to nothing, and Bi's in Bi₂Se₃ by over half.", "The gradients are those of the magnetic state, whose order, uneven filling of the orbitals or slight distortion can give a site a gradient or an asymmetry that the structure's symmetry forbids.", "The gradient at Ir depends on how its open d shell is filled, which spin–orbit coupling, left out here, can change. In our tests on four salts of Fe with nearly degenerate d orbitals, the splittings were mostly 1.6 to 3 times too large.", "The remaining notes are on the crystal's structure and ground state.", "The magnetic orders were compared without spin–orbit coupling, which is strong on Rh, and can change which is lowest."], "caution": "The crystal's structure or ground state is in some doubt; see the notes after the results.", "values": {"sites": {"Ir1": {"isomer_shift_mm_per_s": -0.98, "quadrupole_splitting_mm_per_s": -2.47, "Vzz_1e21_V_per_m2": -16.0, "asymmetry": 0, "Vzz_axis": "along c", "contact_hyperfine_field_T": null}, "Ir2": {"isomer_shift_mm_per_s": 0.16, "quadrupole_splitting_mm_per_s": -0.69, "Vzz_1e21_V_per_m2": -4.48, "asymmetry": 0.13, "Vzz_axis": "along c (towards a neighbouring As)", "contact_hyperfine_field_T": null}}, "mean_isomer_shift_mm_per_s": -0.22}, "structure": {"cell": {"a": 4.363, "c": 9.847}, "sites": [["La", "2g", 0, 0.5, 0.2554], ["Rh", "1a", 0, 0, 0], ["Ir", "1b", 0.5, 0.5, 0], ["Ir", "2g", 0, 0.5, 0.6148], ["As", "1c", 0.5, 0.5, 0.5], ["As", "1d", 0, 0, 0.5], ["As", "2g", 0, 0.5, 0.8657]], "relaxed_in": "r²SCAN", "starting_structure": "a calculated one from the Alexandria database"}, "ground_state": {"method": "r²SCAN", "program": "dft", "energy_above_hull_meV_per_atom": 2, "magnetic_order": "ferromagnetic", "kind_of_order_is_decided_in_this_method": false}, "notes_on_the_results": {"notes": ["The parameters are for atoms at rest. Velocities are for the γ ray of 73 keV. The splitting has the sign of eQVzz, for the ground level's tabulated quadrupole moment Q of +751 mb (Stone, IAEA, INDC(NDS)-0833, 2021). A site's number counts its element's sites in the structure's order.", "At Ir1 the calculation gives a contact hyperfine field of +25.3 T, counted as positive along the crystal's net spin moment.", "At Ir2 the calculation gives a contact hyperfine field of −1.4 T, counted as positive along the crystal's net spin moment.", "By Löwdin's projections in the DFT code, Ir1's d orbitals hold 8.09 electrons, and dxy + dx²−y² − (dxz + dyz)/2 − dz² is −0.19, with z along the axis of Vzz; Ir2's d orbitals hold 8.07 electrons, and dxy + dx²−y² − (dxz + dyz)/2 − dz² is −0.14, with z along the axis of Vzz. These counts move charge from anions to cations, so they compare only between sites with like neighbours, and to about 0.03 electron. A positive imbalance makes Vzz more positive, but uneven p orbitals, which aren't counted, often outweigh it.", "The isomer shift is against Ir metal, from the density at the nucleus by a straight line that is fitted to the measured shifts of 7 sites. So few sites make the known error itself unsure, and five of them are complex ions, which we calculated in salts of our own choice.", "The remaining notes are on the crystal's structure and ground state.", "The magnetic order is undecided, since the lowest states are too close to rank with confidence. DFT often gives a metal weak moments that the real one lacks, so this one's may not be real."]}, "run_times": {"this_property": ["r²SCAN single point with electric field gradients (10 atoms, 2,028 k-points, spin-polarised): 2.6 min on 16 vCPUs (Intel Xeon).", "r²SCAN single point with electric field gradients on a coarser k-mesh as a check (10 atoms, 968 k-points, spin-polarised): 6.3 min on 4 vCPUs (Intel Xeon).", "r²SCAN single point (10 atoms, 512 k-points, spin-polarised): 32 s on 16 vCPUs (AMD EPYC).", "Together these used 76 vCPU-minutes."]}}